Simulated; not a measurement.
{"fragment": "SiClI2", "formula": "SiClI2", "face": "ScSi(010)", "about": "Part of a network of reactions for the thermal atomic layer deposition of ScSi on itself. The slab was cut from the crystal at rev-vdW-DF2's lattice (a = 3.975, b = 9.870, c = 3.658 Å), and is 7.6 Å thick, with its lowest 50% of atoms held and Sc and Si outermost. In rev-vdW-DF2 it had the lowest surface energy of 26 endings of 9 low-index faces that aren't polar, each in its smallest cell, at chemical potentials midway between those of the film's equilibria with its two neighbouring solids. In rev-vdW-DF2's tests of this slab with Cl, CO and an adatom, a finer k-mesh than the energies' moved an energy of adsorption by up to 0.01 eV (0.6%), a wider cell (where the site was the same) by 0.007 eV (0.3%), and more held layers by 0.02 eV (1.1%), where the percentages are of those energies' mean size. Its low work function can bring the program's warning of density in the vacuum, but 7.5 Å more vacuum moved the energies of HN(CH₃)₂, CH₃ and Br by at most 0.001 eV (0.1% of their binding).", "method": "Plane-wave PAW DFT. rev-vdW-DF2 made the structures and vibrations, from starts that learned potentials proposed, and r²SCAN+rVV10, optB88-vdW and RPBE are single points on those structures. optB88-vdW is close kin to rev-vdW-DF2, so their agreement shows little, and RPBE has no dispersion, so it binds large fragments too weakly. A star marks what is adsorbed. Each fragment is alone in its cell on a clean face, where a film that grows is crowded and rough. Energies are electronic, with no zero-point energy unless they say so. The slab is Sc32Si32, with its lowest 32 atoms held, in a cell of 1.16 nm² by 25 Å, with a dipole correction. Its k-mesh is 2×2 shifted for structures and 3×3 for energies, which are extrapolated from a Gaussian smearing of 0.2 eV. Each energy had a search for lower electronic states. rev-vdW-DF2's also tested for a magnet, and the other methods have spin only where it found one. Free molecules and solids were relaxed in rev-vdW-DF2 too, in cells and meshes of their own, and each method has one cutoff for them and the slab. Atoms count as bonded within 1.22 times the sum of their covalent radii plus 0.1 Å, and hollows of different stacking aren't told apart. Wavenumbers are with the slab held still, so by the reduced mass the stretch of a bond to one of its atoms is too low, by up to about half where that atom is much the lighter.", "search": "The learned potential PET-MAD relaxed 112 starts, which were made by docking it at random sites. It then tried 64 changes to the lowest. Another learned potential relaxed 144 more starts. DFT relaxed 5 of the proposed structures.", "known_errors": ["Against 9 binding energies of H, O and small molecules on Ru, Rh and Ir, derived from measurements, the mean absolute error was 0.33 eV (29% of the mean size) in rev-vdW-DF2, 0.49 (43%) in r²SCAN+rVV10, 0.33 (29%) in optB88-vdW and 0.29 (25%) in RPBE. In rev-vdW-DF2, all of them were too strong. RPBE's error is mostly that of NH₃ and two alkanes, which it binds too weakly or not at all. In rev-vdW-DF2, 7 differences between them of over 0.2 eV (0.61 on average) were 25% off, and 100% had the right sign. So rev-vdW-DF2 missed our pass mark (0.2 eV and 25%, with differences under 50% off and 85% right in sign). Trends between faces are barely tested. No measured case had a halogen, a precursor or a large ligand, or was on Mo or a compound.", "A random 75 early fragments were searched again, about three times as hard and from another seed. In rev-vdW-DF2 that found a state over 0.1 eV lower (3% of a mean formation energy) in 6 of them, by at most 0.8 eV. The larger ones among them had had about 50 to 65 starts on PET-MAD, where later ones have 112."], "first_starts_that_became_something_else_on_PET-MAD": {"Cl* + 2 I* + Si*": 87, "SiCl* + 2 I*": 11, "SiClI* + I*": 1, "SiI* + Cl* + I*": 1}, "formation_energy_eV": {"reaction": "HCl(g) + SiH4(g) + 2 HI(g) → SiClI2* + 3.5 H2(g)", "rev-vdW-DF2": -4.99, "r²SCAN+rVV10": -5.03, "optB88-vdW": -5.17, "RPBE": -3.73, "range": "1.44 eV, 30% of their mean size (0.18 eV without RPBE)", "signs": "agree"}, "in_rev-vdW-DF2": {"bonded": "Si to 1 Sc; I to 2 Sc; I to 1 Sc", "bonds_to_the_slab_Å": {"Si2–Sc(s)": [2.72], "I3–Sc(s)": [3.02, 3.12], "I4–Sc(s)": [2.92]}, "own_bonds_Å": {"Cl1–Si2": 2.13, "Si2–I3": 2.83, "Si2–I4": 2.76}, "bader_charge_e": -1.06, "bader_charges_e": {"Cl1": -0.74, "Si2": 0.74, "I3": -0.54, "I4": -0.52}, "work_function_eV": {"clean": 2.93, "with_it": 4.0}, "d_band_centre_of_the_bonded_atoms_when_clean_eV": 1.38, "largest_move_of_a_slab_atom_Å": 0.12, "wavenumbers_cm-1": "23 29 39 60 71 78 82 89 114 164 205 435", "poses_and_their_eV_above_it_on_the_structures_mesh": [["Si to 1 Sc; I to 2 Sc; I to 1 Sc", 0.0], ["Si to 1 Sc; I to 1 Sc; I to 2 Sc", 0.15], ["Cl to 1 Sc; I to 1 Sc; I to 2 Sc", 0.2], ["Cl to 1 Sc; I to 2 Sc; I to 1 Sc", 0.2]], "structure_Å": "Cl1 0.00 0.00 4.26; Si2 -0.66 -0.65 2.35; I3 -3.21 0.53 2.60; I4 -1.66 -3.14 3.01; Sc(s) 0.78 -0.79 0.04; Sc(s) -2.16 1.84 0.09; Sc(s) -4.56 -0.75 0.10; Sc(s) -1.67 -3.48 0.11"}, "run_times": ["a search for a fragment's poses with the learned potential PET-MAD (68 atoms): 438 s on 16 vCPUs (AMD EPYC).", "relaxations with a learned potential, and not DFT (68 atoms): 18 s on one shared H100.", "rev-vdW-DF2 relaxation of a slab, 6 runs (64 to 68 atoms): 66 to 193 s each on 16 vCPUs (AMD EPYC, Intel Xeon).", "rev-vdW-DF2 single point on a slab, with a search for lower electronic states, 3 runs (64 to 68 atoms): 26 to 281 s each on 16 vCPUs (AMD EPYC, Intel Xeon).", "r²SCAN+rVV10 single point on a slab, with a search for lower electronic states, 2 runs (64 to 68 atoms): 99 to 193 s each on 16 vCPUs (AMD EPYC).", "optB88-vdW single point on a slab, with a search for lower electronic states, 2 runs (64 to 68 atoms): 34 to 80 s each on 16 vCPUs (AMD EPYC, Intel Xeon).", "RPBE single point on a slab, with a search for lower electronic states, 2 runs (64 to 68 atoms): 48 to 49 s each on 16 vCPUs (Intel Xeon).", "rev-vdW-DF2 force constants of an adsorbate by finite differences in the DFT code (68 atoms): 353 s on 16 vCPUs (AMD EPYC)."]}